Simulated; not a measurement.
{"formula": "Ca4CuAl3", "space_group": "Pmm2", "property": "plasma frequency and Fermi velocity", "method": {"name": "r²SCAN", "program": "The DFT code and BoltzTraP2 26.3.1", "known_error": "In our tests on 28 metals, its plasma frequencies missed the measured ones by 13% in the median and were mostly too high, most of all in the magnets Fe and FeSn, at 1.7 and 2.6 times the measured."}, "notes": ["BoltzTraP2 interpolated the bands from 2880 irreducible k-points. The sums over the Fermi surface are at 300 K, without spin–orbit coupling. The plasma frequency is Drude's, unscreened. All electrons are taken to have one mean free path λ, which isn't calculated. Correlations that make electrons heavier are left out."], "structure": {"cell": {"a": 4.216, "b": 4.448, "c": 11.553}, "sites": [["Ca", "1a", 0, 0, 0], ["Ca", "1b", 0, 0.5, 0.3012], ["Ca", "1c", 0.5, 0, 0.5117], ["Ca", "1d", 0.5, 0.5, 0.7961], ["Cu", "1a", 0, 0, 0.6976], ["Al", "1b", 0, 0.5, 0.5994], ["Al", "1c", 0.5, 0, 0.2169], ["Al", "1d", 0.5, 0.5, 0.0847]], "relaxed_in": "r²SCAN", "starting_structure": "a calculated one from the Alexandria database"}, "values": {"plasma_frequency_eV": 3.69, "rms_fermi_velocity_1e5_m_per_s": 4.98, "resistivity_times_mean_free_path_1e-16_ohm_m2": 19.7, "lowest_plasma_frequency_eV": 1.29, "highest_plasma_frequency_eV": 4.96, "resistivity_times_mean_free_path_along_best_axis_1e-16_ohm_m2": 12.3, "resistivity_times_mean_free_path_along_worst_axis_1e-16_ohm_m2": 120}, "ground_state": {"method": "r²SCAN", "program": "dft", "energy_above_hull_meV_per_atom": 65, "magnetic_order": "none"}, "notes_on_the_results": {"notes": ["The plasma frequency is 4.96 eV along a, 3.83 along b and 1.29 along c, with a root mean square of 3.69. On their own k-mesh, these sums have 0.57 states per eV and atom at the Fermi level.", "The resistivity times λ is 12.3 × 10⁻¹⁶ Ω m² along a, 15.9 along b and 120 along c, with a harmonic mean of 19.7."]}, "run_times": {"this_property": ["r²SCAN single point with band energies (8 atoms, 200 k-points, bands at 72 k-points): 30 s on 4 vCPUs (AMD EPYC).", "r²SCAN single point with band energies, 9 runs (8 atoms, 200 k-points): from 13 s (bands at 441 k-points) to 58 s (bands at 1,440 k-points) on 16 vCPUs (AMD EPYC), summing to 3.9 min.", "BoltzTraP2, band interpolation and Boltzmann transport, 5 runs (8 atoms, 6 bands): from 4 s (72 irreducible k-points) to 65 s (2,880 irreducible k-points) on 4 vCPUs (AMD EPYC), summing to 90 s.", "Together these used 70 vCPU-minutes."]}}